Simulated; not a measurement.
{"formula": "CaAgP", "space_group": "Pnma", "property": "dielectric response", "method": {"name": "r²SCAN perturbation theory, at 0 K", "program": "dft", "known_error": "In our tests against measurements, in r²SCAN, electronic permittivities over 5, in transition metals' compounds, were typically 16% too high (12 crystals), and static ones under 20 in those compounds were 13% off (10, mostly measured at room temperature)."}, "notes": ["In our tests on crystals that have gaps under 1.5 eV and no Pb or Bi, the electronic permittivity was up to 40% off.", "The indices and the reflectance, at normal incidence, hold well below the gap and above the vibrations, and the polarisability is by Clausius and Mossotti's relation. A single permittivity is a mean over directions, and the single index and the reflectance follow from the mean electronic permittivity. The principal indices are listed lowest first, and the birefringence is their spread.", "Tensors have x along a and y in the plane of a and b, and a Born tensor is that of the atom at its site's listed position, with a row for each direction of the field.", "The listed frequencies are harmonic, at Γ and transverse, with each degenerate set given once. Stability away from Γ wasn't calculated."], "caution": "Some of these results are doubtful; see the notes after them.", "values": {"static_permittivity": 19.4, "electronic_permittivity": 11.4, "ionic_permittivity": 7.93, "refractive_index": 3.38, "principal_refractive_indices": [3.301, 3.315, 3.53], "birefringence": 0.229, "reflectance_below_the_gap": 0.296, "electronic_polarisability_Å3_per_formula_unit": 11.1, "static_permittivity_tensor": [[21.1, 0, 0], [0, 18.0, 0], [0, 0, 19.0]], "electronic_permittivity_tensor": [[10.9, 0, 0], [0, 11.0, 0], [0, 0, 12.5]], "born_charges_e": [{"site": "Ca", "mean": 2.31, "tensor": [[2.43, 0, -0.17], [0, 2.33, 0], [0.16, 0, 2.16]]}, {"site": "Ag", "mean": 0.77, "tensor": [[0.74, 0, 0.14], [0, 0.77, 0], [0, 0, 0.8]]}, {"site": "P", "mean": -3.07, "tensor": [[-3.16, 0, 0.31], [0, -3.1, 0], [0.07, 0, -2.96]]}], "infrared_active_frequencies_cm-1": [62, 79, 106, 124, 155, 176, 214, 215, 228, 231, 258, 269], "permittivity_that_each_adds": [0.0, 0.35, 0.41, 0.02, 0.01, 0.03, 0.45, 2.55, 1.68, 2.3, 0.05, 0.08], "other_optical_frequencies_cm-1": [67, 68, 77, 78, 82, 86, 96, 143, 149, 155, 171, 176, 197, 222, 224, 231, 240, 251, 252, 253, 266], "highest_polar_longitudinal_frequency_cm-1": 295}, "structure": {"cell": {"a": 7.143, "b": 4.18, "c": 8.02}, "sites": [["Ca", "4c", 0.0313, 0.25, 0.1828], ["Ag", "4c", 0.141, 0.25, 0.5596], ["P", "4c", 0.2527, 0.25, 0.8759]], "relaxed_in": "r²SCAN", "starting_structure": "a calculated one from the Open Quantum Materials Database"}, "ground_state": {"method": "r²SCAN", "program": "dft", "energy_above_hull_meV_per_atom": 12, "magnetic_order": "none"}, "notes_on_the_results": {"notes": ["The k-mesh may be coarse for the vibrations. It wasn't refined further, since a small error in their forces would change the static permittivity by under 4%.", "The least direct gap is only 0.60 eV in r²SCAN, whose gaps are usually too narrow, so the electronic permittivity and the figures that grow with it may be too large. In our tests r²SCAN's ε∞ was 7% above measurement in GaAs, but 29% in Cu₂O, whose band edge has d states.", "Of the 7.93 that the ions add to the mean permittivity, 2.55 comes from the vibration at 215 cm⁻¹ (kinetic energy 54% P and 45% Ca), 2.30 from that at 231 cm⁻¹ (65% P and 34% Ca) and 1.68 from that at 228 cm⁻¹ (52% P and 47% Ca). The lowest vibration that adds 0.1 or more is at 79 cm⁻¹ (80% Ag and 11% Ca), and adds 0.35. The polar vibrations' mean frequency, weighted by what each adds and taken over inverse squares, is 183 cm⁻¹.", "The lowest optical vibration's kinetic energy is 97% Ag, and the highest one's 89% P.", "The structure's symmetry forbids piezoelectricity.", "The remaining notes are on the crystal's structure and ground state.", "The crystal lies 12 meV per atom above another structure of this formula, a measured one (COD 7209300) in space group P-62m.", "At its size, the gap in r²SCAN is typically 20 to 40% too narrow, by our tests, and can be under half the real one."]}, "run_times": {"this_property": ["r²SCAN DFPT Γ-point phonons, permittivity and Born charges with their ground state (12 atoms, 168 k-points, further k-points of its own for the field's response): 99 s on 16 vCPUs (Intel Xeon)."]}}